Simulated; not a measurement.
{"formula": "RbLuMnSe3", "space_group": "Cmcm", "property": "Bader charges", "method": {"name": "r²SCAN+rVV10, with Bader's analysis of the density", "program": "our DFT code", "known_error": "In our tests on over 100 crystals, our DFT code's and VASP's mean charges of an element differed by 0.01 e in the median, and by about 0.3 e at most, in perchlorates, where our DFT code's match a calculation with all the electrons."}, "notes": ["A Bader charge is not an oxidation state: in a salt it's usually smaller, and in an alloy it also counts how the atoms share the space.", "Our own script averages the atoms' charges, and gives any maximum of the density on a bond between two like atoms of a non-metal or metalloid to those atoms.", "The remaining notes are on the crystal's structure and ground state.", "Without a U, the gap in r²SCAN+rVV10 of a compound with moments on an open d shell can be several times too narrow.", "r²SCAN+rVV10 can choose the wrong magnetic order, or give one to a crystal that really has none."], "structure": {"cell": {"a": 4.088, "b": 15.054, "c": 10.779}, "sites": [["Rb", "4c", 0, 0.2576, 0.25], ["Lu", "4a", 0, 0, 0], ["Mn", "4c", 0, 0.5396, 0.25], ["Se", "4c", 0, 0.9407, 0.25], ["Se", "8f", 0, 0.3765, 0.553]], "relaxed_in": "r²SCAN+rVV10", "starting_structure": "a calculated one, made by putting other elements into a structure from the Materials Project or the Crystallography Open Database and relaxing it with the learned potential PET-OMat"}, "values": {"mean_charges_e": {"Rb": 0.82, "Lu": 1.91, "Mn": 1.02, "Se": -1.25}, "mean_basin_volumes_Å3": {"Rb": 28.0, "Lu": 14.5, "Mn": 13.9, "Se": 36.5}}, "ground_state": {"method": "r²SCAN+rVV10", "program": "our DFT code", "energy_above_hull_meV_per_atom": 0, "magnetic_order": "antiferromagnetic"}, "run_times": {"this_property": ["Our DFT code, r²SCAN+rVV10 single point with Bader charges (24 atoms, 60 k-points, spin-polarised): 66 s on 16 vCPUs (Intel Xeon)."]}}